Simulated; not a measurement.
{"material": "P6₃/mcm Ta₅N₆(0001) on R-3m Sb(0001)", "family": "joints between two conductors", "design": {"substrate": "Sb", "film": "Ta5N6", "fit": 1}, "method": "One abrupt interface between two stoichiometric slabs in vacuum, at 0 K, with the film strained to the substrate. Indices are on the axes of each space group's standard setting. Each crystal was relaxed beforehand in r²SCAN+rVV10 in VASP. The learned potential PET-MAD ranked its faces and endings, and with D3 chose the arrangement, and but for magnetic metals and some other magnets set the film's thinning and inner displacements and each slab's far face, which DFT holds as they are. r²SCAN+rVV10 in our DFT code (PAW, 480 eV, dipole correction) relaxed up to 6 Å on each side of the interface, and the same atoms of each slab alone, for up to three pairs of endings. The values are those of the pair with the highest work of separation less the cost of its two cuts, which is the potential's less what the bare slabs gain in DFT.", "check_against_measurements": {"summary": "The works were compared with published values for 30 pairs. The 6 pairs of solid elements, whose values rest on estimated surface energies, were 0.27 J/m² off (root mean square), but the 24 of a metal on a carbide, nitride or boride, mostly measured as liquid drops and then raised by 28% (the median by which the solid metals' calculated surface energies exceed their liquids' measured surface tensions), were 1.3 J/m² too high on average, and their differences hardly beat predicting none (1.15 against 1.26 J/m²). The work functions of 41 faces, nearly all of elements, were 0.31 eV off, and 0.11 eV too low on average. Works between other compounds, and the distance, are unchecked. About a fifth of the library was added after this comparison: most of its magnets, ordered alloys and semimetals, every crystal of over 24 atoms, and those with Pr, Nd or a noble gas.", "properties": {"work of separation": {"bar": "missed, with an error in a change of 1.18 J/m², against a bar of 0.45 and 1.44 for predicting no change", "least_change_taken_as_resolved": "1.45 J/m²"}, "contact potential": {"bar": "missed, with an error in a change of 0.41 eV, against a bar of 0.30 and 0.82 for predicting no change", "least_change_taken_as_resolved": "0.45 eV"}}}, "warnings": ["Nothing tests how far the two crystals would react in time, or whether this interface could be grown. Other faces, endings or oxygen contents can give very different values."], "caution": "Some of these results are doubtful; see the notes after them.", "substrate": {"formula": "Sb", "space_group": "R-3m", "lattice_lengths_A": [4.33, 4.33, 11.337], "face": "(0001)", "cells_in_the_ending": 1, "outer_planes_before_relaxing": "Sb, Sb at 1.5 Å", "bare_work_function_eV": 4.26}, "film": {"formula": "Ta5N6", "space_group": "P6_3/mcm", "lattice_lengths_A": [5.175, 5.175, 10.404], "face": "(0001)", "cells_in_the_ending": 1, "outer_planes_before_relaxing": "Ta, N₃ at 1.3 Å, Ta₃ at 2.6 Å (the cut goes through a plane of Ta₂, and leaves it partly filled, with Ta)", "on_the_relaxed_bare_face": "each element's outermost atom lies at a depth of 0.0 Å for Ta and 1.0 Å for N", "note": "The lattice lengths are the unstrained crystal's, and the bare levels the strained film's.", "bare_work_function_eV": 3.99}, "fit": "3 cells of Ta₅N₆(0001) on 4 of Sb(0001), with [01-10] along [1-210], in 64.9 Å² and 131 atoms; the film is strained by −3.4% and −3.4% in the plane and +2.6% along its normal", "values": {"work_of_separation_J_per_m2": 1.76, "shortest_distance_across_A": 2.87, "contact_potential_eV": -0.27}, "standard_errors": {}, "definitions": {"work_of_separation_J_per_m2": "The energy to part the interface into two relaxed slabs, with the film still strained.", "shortest_distance_across_A": "The shortest distance between an atom of the substrate and one of the film.", "contact_potential_eV": "The film's work function less the substrate's, on the bare faces that join."}, "search": ["the learned potential PET-MAD, with D3's dispersion, relaxed 32 placings, and has a work of separation of 2.00 J/m² for this one", "Sb ends, before relaxing and in one cell of its face, in Sb, Sb at 1.5 Å", "Ta₅N₆ ends, before relaxing and in one cell of its face, in Ta, N₃ at 1.3 Å, Ta₃ at 2.6 Å (the cut goes through a plane of Ta₂, and leaves it partly filled, with Ta)"], "other_endings": [], "bonding": "shortest distance across 2.87 Å (Ta–Sb, the film's atom first); contacts within 1.17 times their covalent radii and 0.7 Å of both atoms' shortest: Ta–Sb 10.8 per nm² at 2.87–3.23 Å", "structure": {"cell_A": [[8.659, 0.0, 0.0], [-4.33, 7.499, 0.0], [0.0, 0.0, 44.8]], "symbols": "Sb Sb Sb Sb Sb Sb Sb Sb Sb Sb Sb Sb Sb Sb Sb Sb Sb Sb Sb Sb Sb Sb Sb Sb Sb Sb Sb Sb Sb Sb Sb Sb Ta N N N Ta Ta Ta N N N Ta Ta N N N Ta Ta Ta N N N Ta Ta N N N Ta Ta Ta N N N Ta Ta N N N Ta Ta Ta N N N Ta Ta N N N Ta Ta Ta N N N Ta Ta N N N Ta Ta Ta N N N Ta Ta N N N Ta Ta Ta N N N Ta Ta N N N Ta Ta Ta N N N Ta Ta N N N Ta Ta Ta N N N Ta", "substrate_atoms": 32, "positions_from_the_learned_potential_A": [[0.0, 0.01, 7.17], [2.17, 1.25, 8.67], [0.0, 2.5, 10.99], [2.16, 3.75, 12.48], [2.16, 1.25, 14.74], [-0.02, 2.49, 16.21], [-0.03, 0.14, 18.43], [1.88, 0.68, 20.49], [-2.16, 3.75, 7.17], [0.0, 5.0, 8.67], [-2.16, 6.25, 10.99], [-0.0, 7.5, 12.48], [0.0, 5.0, 14.74], [-2.16, 6.26, 16.23], [-2.1, 3.77, 18.48], [0.07, 5.0, 19.99], [4.33, 0.01, 7.17], [6.5, 1.25, 8.67], [4.33, 2.5, 10.99], [6.49, 3.75, 12.48], [6.49, 1.25, 14.74], [4.36, 2.48, 16.24], [4.46, 0.27, 19.41], [7.36, 1.8, 20.44], [2.17, 3.75, 7.17], [4.33, 5.0, 8.67], [2.17, 6.25, 10.99], [4.33, 7.5, 12.48], [4.33, 5.0, 14.74], [2.15, 6.11, 16.32], [2.08, 3.73, 18.41], [4.26, 5.04, 19.69], [5.23, 0.71, 37.63], [3.82, 6.52, 36.68], [0.91, 6.59, 36.67], [6.64, 1.54, 36.68], [3.76, 4.85, 35.29], [5.22, 2.42, 35.29], [2.39, 7.38, 35.29], [6.67, 1.55, 33.95], [3.8, 6.54, 33.95], [0.91, 6.56, 33.95], [2.35, 5.71, 32.64], [5.23, 0.72, 32.64], [0.92, 4.88, 31.31], [3.79, 4.9, 31.31], [2.33, 7.37, 31.31], [3.79, 6.58, 29.96], [6.7, 1.53, 29.96], [0.87, 6.54, 29.96], [3.79, 4.9, 28.6], [2.33, 7.38, 28.6], [0.91, 4.88, 28.6], [5.23, 0.71, 27.27], [2.34, 5.71, 27.27], [3.79, 6.53, 25.98], [0.91, 6.55, 25.97], [6.66, 1.55, 26.01], [3.76, 4.85, 24.61], [5.21, 2.42, 24.63], [2.38, 7.38, 24.64], [6.64, 1.54, 23.34], [3.82, 6.54, 23.28], [0.92, 6.6, 23.26], [5.26, 0.72, 22.22], [0.9, 3.21, 37.63], [3.82, 1.52, 36.68], [0.91, 1.59, 36.67], [2.31, 4.04, 36.68], [-0.57, 7.35, 35.29], [0.89, 4.92, 35.29], [2.39, 2.38, 35.29], [2.34, 4.05, 33.95], [3.8, 1.54, 33.95], [0.91, 1.56, 33.95], [2.35, 0.71, 32.64], [0.9, 3.22, 32.64], [-3.41, 7.38, 31.31], [-0.54, 7.4, 31.31], [2.33, 2.38, 31.31], [3.79, 1.58, 29.96], [2.37, 4.03, 29.96], [0.87, 1.54, 29.96], [-0.54, 7.4, 28.6], [2.33, 2.38, 28.6], [-3.42, 7.38, 28.6], [0.9, 3.22, 27.27], [2.35, 0.71, 27.28], [3.79, 1.55, 25.98], [0.91, 1.56, 26.01], [2.34, 4.05, 25.97], [-0.56, 7.36, 24.63], [0.89, 4.91, 24.61], [2.38, 2.38, 24.62], [2.28, 4.01, 23.24], [3.83, 1.52, 23.26], [0.89, 1.56, 23.34], [0.83, 3.15, 22.24], [5.23, 5.71, 37.63], [-0.51, 4.02, 36.68], [5.24, 4.09, 36.67], [-2.02, 6.54, 36.68], [-0.57, 2.35, 35.29], [-3.44, 7.42, 35.29], [-1.94, 4.88, 35.29], [-1.99, 6.55, 33.95], [-0.53, 4.04, 33.95], [5.24, 4.06, 33.95], [6.68, 3.21, 32.64], [5.23, 5.72, 32.64], [5.25, 2.38, 31.31], [-0.54, 2.4, 31.31], [-2.0, 4.88, 31.31], [-0.54, 4.08, 29.96], [-1.96, 6.53, 29.96], [5.2, 4.04, 29.96], [-0.54, 2.4, 28.6], [-2.0, 4.88, 28.6], [5.24, 2.38, 28.6], [5.23, 5.71, 27.27], [6.67, 3.22, 27.28], [-0.53, 4.05, 26.0], [5.23, 4.06, 25.98], [-1.98, 6.55, 26.0], [-0.57, 2.35, 24.67], [-3.44, 7.42, 24.67], [-1.95, 4.88, 24.64], [-2.0, 6.55, 23.33], [-0.53, 4.0, 23.3], [5.24, 4.11, 23.27], [5.24, 5.78, 22.27]], "relaxed_positions_A": [[0.0, 0.01, 7.17], [2.17, 1.25, 8.67], [0.0, 2.5, 10.99], [2.16, 3.75, 12.48], [2.16, 1.25, 14.74], [-0.03, 2.52, 16.21], [-0.01, 0.18, 18.44], [1.87, 0.55, 20.57], [-2.16, 3.75, 7.17], [0.0, 5.0, 8.67], [-2.16, 6.25, 10.99], [0.0, 7.5, 12.48], [0.0, 5.0, 14.74], [-2.17, 6.26, 16.26], [-2.14, 3.8, 18.5], [0.04, 5.01, 20.0], [4.33, 0.01, 7.17], [6.5, 1.25, 8.67], [4.33, 2.5, 10.99], [6.49, 3.75, 12.48], [6.49, 1.25, 14.74], [4.35, 2.5, 16.26], [4.42, 0.28, 19.4], [7.35, 1.83, 20.46], [2.17, 3.75, 7.17], [4.33, 5.0, 8.67], [2.17, 6.25, 10.99], [4.33, 7.5, 12.48], [4.33, 5.0, 14.74], [2.13, 6.14, 16.35], [2.08, 3.64, 18.49], [4.2, 5.08, 19.69], [5.25, 0.68, 37.59], [3.83, 6.49, 36.64], [0.92, 6.55, 36.63], [6.65, 1.5, 36.64], [3.78, 4.82, 35.25], [5.23, 2.38, 35.25], [2.4, 7.34, 35.25], [6.68, 1.51, 33.91], [3.81, 6.51, 33.91], [0.92, 6.52, 33.91], [2.36, 5.68, 32.6], [5.25, 0.68, 32.6], [0.93, 4.84, 31.27], [3.8, 4.86, 31.28], [2.35, 7.34, 31.27], [3.8, 6.55, 29.92], [6.72, 1.5, 29.92], [0.89, 6.5, 29.92], [3.8, 4.86, 28.56], [2.35, 7.34, 28.56], [0.93, 4.84, 28.56], [5.24, 0.68, 27.25], [2.35, 5.68, 27.26], [3.8, 6.5, 26.01], [0.92, 6.52, 26.01], [6.68, 1.5, 26.03], [3.77, 4.81, 24.62], [5.23, 2.39, 24.64], [2.4, 7.34, 24.64], [6.65, 1.5, 23.36], [3.84, 6.5, 23.28], [0.93, 6.57, 23.27], [5.26, 0.69, 22.23], [0.92, 3.18, 37.59], [3.83, 1.49, 36.64], [0.92, 1.55, 36.63], [2.32, 4.0, 36.64], [-0.55, 7.32, 35.25], [0.9, 4.88, 35.25], [2.4, 2.34, 35.25], [2.35, 4.01, 33.91], [3.81, 1.51, 33.91], [0.92, 1.52, 33.91], [2.36, 0.68, 32.6], [0.92, 3.18, 32.6], [-3.4, 7.34, 31.27], [-0.53, 7.36, 31.28], [2.35, 2.34, 31.27], [3.8, 1.55, 29.92], [2.39, 4.0, 29.92], [0.89, 1.5, 29.92], [-0.53, 7.36, 28.56], [2.35, 2.34, 28.56], [-3.4, 7.34, 28.56], [0.92, 3.19, 27.25], [2.36, 0.68, 27.28], [3.8, 1.51, 26.02], [0.92, 1.53, 26.03], [2.35, 4.01, 25.99], [-0.55, 7.31, 24.64], [0.91, 4.88, 24.62], [2.4, 2.34, 24.63], [2.31, 3.99, 23.25], [3.84, 1.48, 23.27], [0.91, 1.54, 23.35], [0.87, 3.12, 22.23], [5.25, 5.68, 37.59], [-0.5, 3.99, 36.64], [5.25, 4.05, 36.63], [-2.01, 6.5, 36.64], [-0.55, 2.32, 35.25], [-3.43, 7.38, 35.25], [-1.93, 4.84, 35.25], [-1.98, 6.51, 33.91], [-0.52, 4.01, 33.91], [5.25, 4.02, 33.91], [6.69, 3.18, 32.6], [5.25, 5.68, 32.6], [5.26, 2.34, 31.27], [-0.53, 2.36, 31.28], [-1.98, 4.84, 31.27], [-0.53, 4.05, 29.92], [-1.94, 6.5, 29.92], [5.22, 4.0, 29.92], [-0.53, 2.36, 28.56], [-1.98, 4.84, 28.56], [5.26, 2.34, 28.56], [5.24, 5.68, 27.25], [6.68, 3.18, 27.27], [-0.52, 4.01, 26.02], [5.24, 4.03, 26.01], [-1.97, 6.51, 26.02], [-0.56, 2.31, 24.66], [-3.43, 7.39, 24.67], [-1.93, 4.84, 24.65], [-1.99, 6.51, 23.35], [-0.51, 3.96, 23.3], [5.26, 4.05, 23.28], [5.26, 5.73, 22.28]], "largest_force_eV_per_A": 0.077}, "notes_on_the_results": {"warnings": ["Sb has few states at its Fermi level, which its faces, strain or doping can therefore move, and it's calculated without spin–orbit coupling."]}, "run_times": ["structure search with the learned potential PET-MAD and D3 (131 atoms): 208 s on 16 vCPUs (AMD EPYC).", "r²SCAN+rVV10 relaxation of a slab in our DFT code, 2 runs (32 to 131 atoms): 43 to 255 s each on 16 vCPUs (AMD EPYC).", "r²SCAN+rVV10 single point of a slab in our DFT code (131 atoms): 594 s on 60 vCPUs (Intel Xeon).", "r²SCAN+rVV10 single point of a slab in our DFT code (32 atoms): 86 s on 16 vCPUs (AMD EPYC).", "r²SCAN+rVV10 relaxation of a slab in our DFT code (99 atoms): 276 s on 16 vCPUs (AMD EPYC).", "r²SCAN+rVV10 single point of a slab in our DFT code (99 atoms): 355 s on 60 vCPUs (AMD EPYC)."]}